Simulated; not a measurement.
{"formula": "AgCu2MnSe4", "space_group": "I-42m", "property": "magnetic ground state among collinear orders", "method": {"name": "r²SCAN", "program": "dft", "known_error": "On metals of V to Ni other than oxides and halides in our tests, it told rightly whether a magnet has a net moment or is an antiferromagnet in 82 of 96, made strong magnets' net moments 14% too large on average, and gave moments to 13 of 22 that have no magnetic order. Its competing phases and elements may have used any of our builds. Put on one zero, their energies agreed within 0.13 meV per atom in nine of ten, but about one magnetic run in fifty ended in another state."}, "notes": ["The moments are spins alone, and a site's is that within a sphere whose radius is about 0.4 of its atom's shortest bond.", "The polarisation is averaged over about 0.1 eV.", "Moments that are too large can reverse the polarisation's sign, as they do in iron.", "In our tests r²SCAN made most magnetic metals' net moments too large, a few by over half. A weak moment can be several times too large, and even a large one may not be real.", "Without a U, r²SCAN can turn an insulating sulfide or selenide with moments into a metal, as r²SCAN did GaV₄S₈ in our tests, though most such metals had no gap in HSE06 either."], "caution": "Some of these results are doubtful; see the notes after them.", "structure": {"cell": {"a": 5.647, "c": 11.184}, "sites": [["Ag", "2a", 0, 0, 0], ["Cu", "4d", 0, 0.5, 0.25], ["Mn", "2b", 0, 0, 0.5], ["Se", "8i", 0.2331, 0.2331, 0.3651]], "relaxed_in": "r²SCAN", "starting_structure": "a calculated one from the Alexandria database"}, "values": {"magnetic_order": "ferrimagnetic", "kind_of_order_is_decided_in_this_method": true, "net_moment_μB_per_formula_unit": 2.04, "magnetisation_T": 0.13, "site_moments_μB": {"Ag": -0.12, "Cu": -0.29, "Mn": 3.59, "Se": -0.19}, "spin_polarisation_at_fermi_level_percent": 70, "list_of_orders": [{"order": "parallel spins on Mn with Cu opposed", "energy_meV_per_magnetic_atom": 0}, {"order": "spins opposed in 1/4 of the Mn–Mn pairs at 5.65 Å and 1/4 at 6.87 Å", "energy_meV_per_magnetic_atom": 30}, {"order": "spins opposed in half of the Mn–Mn pairs at 5.65 Å and half at 6.87 Å", "energy_meV_per_magnetic_atom": 60}, {"order": "spins opposed in all of the Mn–Mn pairs at 5.65 Å and half at 6.87 Å", "energy_meV_per_magnetic_atom": 66}]}, "ground_state": {"method": "r²SCAN", "program": "dft", "energy_above_hull_meV_per_atom": 78}, "notes_on_the_results": {"notes": ["By their coarse meshes of k-points, the list's energies can be several meV off.", "This is the lowest state found from seven collinear starts. The list's distances and energies, per Mn, are from rougher runs with fewer k-points, on the structure relaxed from parallel spins. With the two compared states relaxed and with the full k-points, the best other state of short period whose large spins aren't parallel (spins opposed in half of the pairs at 5.65 Å and half at 6.87 Å) lies 51 meV per Mn higher. An order that turns over less often, as with two layers up and two down, or unevenly, as with one spin in four, lies closer to parallel spins, at +24 meV per Mn with the full k-points, but isn't counted as the best other state. The list leaves out further states, from +87 up.", "It isn't a half-metal: the minority spin has a gap of 1.77 eV, but the Fermi level lies 0.09 eV below it."]}}